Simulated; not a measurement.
{"formula": "SiAsTe3", "space_group": "R-3", "property": "surface energy and band edges", "of": {"face": "(1 0 -1 4)", "termination": "Te, with AsTe at 1.44 Å and Si at 1.92 Å beneath it as cut"}, "method": {"name": "r²SCAN+rVV10 on a slab, with HSE06 for the band edges that are marked so", "program": "dft", "known_error": "In our tests on ten faces, ionisation energies were on average 0.4 eV off in HSE06 and 0.8 in r²SCAN, and up to 1.1 and 1.7 too low (MgO), and seven faces' affinities 0.3 and 0.4 eV off on average, and up to 0.9 and 1.2; the surface energy is untested."}, "notes": ["Layers, chains or molecules can stay where the learned potential left them, with forces under the limit, so the outer atoms' moves are unsure.", "The cut isn't flat, but goes round some atoms.", "The cut breaks 5.4 As–Te (2.90 to 2.97 Å) bonds per nm², for the two new faces together.", "The slab is bare and stoichiometric. A learned potential (PET-OMat) chose its cut and starting positions, from which r²SCAN+rVV10 relaxed it, with its middle held. A reconstruction may have been missed.", "The remaining notes are on the crystal's structure and ground state.", "Without spin–orbit coupling, a narrow gap in r²SCAN+rVV10 of a compound of Sb, Te, Hg or Tl can be too wide as well as too narrow.", "With spin–orbit coupling a gap in r²SCAN+rVV10 is usually too narrow, so it needn't be nearer the real one than the gap without."], "values": {"surface_energy_J_per_m2": 0.33, "ionisation_energy_eV": 4.96, "electron_affinity_eV": 4.18, "ionisation_energy_hse06_eV": 5.11, "electron_affinity_hse06_eV": 4.08, "gap_at_face_eV": 0.78, "tensile_surface_stress_averaged_over_directions_N_per_m": 0.3, "outer_atoms_move_out_from_slab_middle_A": {"Te": -0.02}}, "structure": {"cell": {"a": 6.964, "c": 21.235}, "sites": [["Si", "6c", 0, 0, 0.0537], ["As", "6c", 0, 0, 0.3317], ["Te", "18f", 0.0026, 0.3488, 0.9127]], "relaxed_in": "r²SCAN+rVV10", "starting_structure": "a guess, made by putting other elements into another crystal's structure, and relaxing or resizing it with learned potentials", "slab": {"atoms": 50, "thickness_A": 19.9, "surface_cell": {"a": 6.96, "b": 10.71, "gamma": 90.0}}}, "ground_state": {"method": "r²SCAN+rVV10", "program": "dft", "energy_above_hull_meV_per_atom": 2, "magnetic_order": "none"}, "notes_on_the_results": {"notes": ["The values leave out spin–orbit coupling, which takes the crystal's gap from 0.78 to 0.67 eV, and can move both band edges."]}, "run_times": {"this_property": ["The learned potential PET-OMat, first guess at the structure, which DFT may not use (10 atoms): 15 s on 4 vCPUs (AMD EPYC).", "The learned potential PET-OMat, screening and relaxations of candidate slabs, 3 runs (at most 128 atoms): from 68 s (1 face) to 4.4 min (14 faces) on 16 vCPUs (AMD EPYC), summing to 7.3 min.", "r²SCAN+rVV10 relaxation in a fixed cell, 6 runs (cell with vacuum): from 12 s (20 atoms, 16 k-points, 5 steps) to 2.1 min (60 atoms, 8 k-points, 8 steps) on 16 vCPUs (AMD EPYC), summing to 6.3 min.", "r²SCAN+rVV10 single point, 9 runs: from 10 s (20 atoms, 25 k-points, cell with vacuum) to 49 s (50 atoms, 15 k-points, cell with vacuum) on 16 vCPUs, summing to 3.8 min.", "r²SCAN+rVV10 single point, 3 runs: from 11 s (10 atoms, 5×5×5 k-mesh) to 28 s (10 atoms, 135 k-points) on 4 vCPUs (AMD EPYC), summing to 56 s.", "r²SCAN+rVV10 single point with band energies, 3 runs (cell with vacuum): from 18 s (30 atoms, 25 k-points, bands at 8 k-points) to 1.7 min (60 atoms, 10 k-points, bands at 17 k-points) on 16 vCPUs (AMD EPYC), summing to 3.0 min.", "r²SCAN+rVV10 single point with band energies, 2 runs (10 atoms, bands at 1 k-point): 9 s (4×4×4 k-mesh) and 10 s (81 k-points) on 4 vCPUs (AMD EPYC).", "HSE06 single point with band energies (10 atoms, 4×4×4 k-mesh, bands at 2 k-points): 38 s on 16 vCPUs (AMD EPYC).", "HSE06 single point, 2 runs (cell with vacuum): 3.1 min (20 atoms, 9 k-points) and 77 min (30 atoms, 6 k-points) on 16 vCPUs (AMD EPYC).", "HSE06 single point (40 atoms, 3 k-points, cell with vacuum): 14 min on 32 vCPUs (AMD EPYC).", "Together these used 35 vCPU-hours.", "These runs were for 3 cuts of its faces together."]}}